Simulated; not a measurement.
{"property": "XPS core-level shifts at a defect", "host": "β-Si₃N₄", "formula": "Si3N4", "space_group": "P6_3/m", "defect": "C on a site of Si", "symbol": "C_Si(0)", "charge": 0, "series": ["Core-level shifts of the host's atoms around a guest on a site of Si in β-Si₃N₄"], "method": "Every value is calculated by DFT, and not measured, in the plane-wave PAW program VASP 6.6.1. The cell has 168 sites, on a lattice from r²SCAN in our DFT code, with one mean-value k-point, a cutoff of 410 eV and the PAW files C, N and Si_GW. The start is the lowest state of this charge in an earlier search of many sites, shapes and spins, in r²SCAN and HSE06. Its relaxation is in the meta-GGA r²SCAN, as a closed shell. That state's bonds, charges and core levels are used to choose at most three atoms, within 5.5 Å of the defect. On that structure, r²SCAN, the screened hybrid HSE06 and the GGA PBEsol give each one's binding energy as the difference of two total energies (ΔSCF), without and with a whole core hole. Its electron leaves the cell, the valence electrons relax, and the atoms and the other core electrons are held. The hole has no spin, and there is no spin–orbit coupling. Such an energy holds a constant of the PAW file, so only its shift is given, from a reference in the same supercell. Our own code aligns each cell with the perfect one by its far atoms' core levels, and takes out the potential of a charged defect's images, as Kumagai and Oba's point charges (Phys. Rev. B 89, 195205) in the crystal's calculated static permittivity. Bader charges are from critic2, with the smooth valence density summed in the whole density's basins, so they can differ from all-electron ones. The warm-ups start from neutral atoms' density, which in a charged cell draws a harmless warning from VASP's mixer (BRMIX).", "definitions": "A positive shift is to a higher binding energy. It's that between two peaks of one sample, with one Fermi level, in the limit of few defects. A defect that moves the Fermi level also moves all the peaks together, which isn't counted. A charged defect's own potential is counted, with no screening by free carriers or by a nearby defect of the other sign. The initial-state part is from the Kohn–Sham core level in the ground state, and the screening part is the rest, which is negative where the electrons screen the hole better than at the reference. The final state is the one that an SCF with a closed shell reached, and there are no satellites, widths or intensities. Few atoms lie beside a dilute defect, so a shift doesn't show that its peak could be seen. A small v is a vacancy.", "lab_check": "This method missed its lab check, whose mark was a mean miss of 25%. On 36 shifts of a host's atom with one or two known bonds changed, r²SCAN's mean miss was 0.63 eV, or 56% of the measured shifts' mean size (59% in HSE06 and 52% in PBEsol). Of the 34 that were measured at 0.3 eV or more, it gave 33 the right sign and 1 almost no shift, but it gave the smaller shift of Si–H in silicon the wrong sign. All are lines of O, C, Si, Ge or As, so no metal's line was checked, and none was measured at a lone defect in a bulk crystal. They are of the same bond at a surface, at an interface or in a film, where its strain, screening and charge differ. Our shift was too large in 13 of the 14 where our defect was charged (mostly O–H), and too small in 15 of the 22 where it was neutral. On 6 shifts between two forms of a guest, mostly in heavily doped or implanted samples, r²SCAN's mean miss was 2.55 eV (89%), with every sign right. Most of that miss is from two shifts in SiO₂ between forms of opposite charge, which it made about 2.5 times too large.", "known_error": "In our tests in r²SCAN, a cell about twice as large moved 35 shifts at 16 charged defects by a mean 0.02 eV (1.5% of their mean size) and at most 0.08, and 12 shifts at 6 neutral ones by a mean 0.04 eV (6%) and at most 0.15, at a deep defect in silicon. A cutoff of 600 eV with harder PAW files for the light elements moved 20 shifts by a mean 0.01 eV (0.7%). Like atoms' core levels in the perfect cells differ by up to 0.04 eV, and mostly by under 0.01, so a shift of under 0.1 eV means little. Searching 61 defects again, with three times the random moves, found a lower state at 7 of their 183 stable charges (4%).", "notes": ["C's own line isn't given, as this defect is the reference for C's other forms in this crystal."], "lines": [{"line": "N 1s", "atom": "N2", "which": "the N whose bonds the defect changes most, or one of several such, which is on or near a site of its own, 1.5 Å from the nearest part of the defect", "neighbours_in_r²SCAN": "1 C at 1.52 Å and 2 Si at 1.76 to 1.77 Å", "Bader_charge_in_r²SCAN_e": -1.82, "against": "the line of N on the same kind of site in the perfect crystal", "shift_eV": {"r²SCAN": 0.54, "HSE06": 0.57, "PBEsol": 0.54}, "shift_from_the_mean_line_of_all_its_sites_eV": {"r²SCAN": 0.24, "HSE06": 0.26, "PBEsol": 0.25}, "agreement_between_methods": "The three methods agree on the sign. They span 0.03 eV, or 5% of their mean size.", "parts_in_r²SCAN_eV": {"initial_state": 0.73, "screening": -0.19}, "alignment_and_images_included_in_r²SCAN_eV": -0.08, "reference_sites_in_r²SCAN": [{"share": 0.75, "neighbours": "3 Si at 1.73 to 1.74 Å", "Bader_charge_e": -2.31, "shift_from_the_mean_eV": 0.1}, {"is_this_atom's": true, "share": 0.25, "neighbours": "3 Si at 1.73 Å", "Bader_charge_e": -2.31, "shift_from_the_mean_eV": -0.3}]}, {"line": "N 1s", "atom": "N14", "which": "of the N at and around the defect, the one with the largest negative initial-state shift, which is on or near a site of its own, 3.2 Å from the nearest part of the defect", "neighbours_in_r²SCAN": "3 Si at 1.72 to 1.73 Å", "Bader_charge_in_r²SCAN_e": -2.31, "against": "the line of N on the same kind of site in the perfect crystal", "shift_eV": {"r²SCAN": -0.13, "HSE06": -0.13, "PBEsol": -0.12}, "shift_from_the_mean_line_of_all_its_sites_eV": {"r²SCAN": -0.03, "HSE06": -0.03, "PBEsol": -0.03}, "agreement_between_methods": "The three methods agree on the sign. They span 0.01 eV, or 8% of their mean size.", "parts_in_r²SCAN_eV": {"initial_state": -0.17, "screening": 0.04}, "alignment_and_images_included_in_r²SCAN_eV": -0.08, "reference_sites_in_r²SCAN": [{"is_this_atom's": true, "share": 0.75, "neighbours": "3 Si at 1.73 to 1.74 Å", "Bader_charge_e": -2.31, "shift_from_the_mean_eV": 0.1}, {"share": 0.25, "neighbours": "3 Si at 1.73 Å", "Bader_charge_e": -2.31, "shift_from_the_mean_eV": -0.3}]}], "structure_in_r²SCAN": {"shape": "One C lies on a 4-fold site of Si, with 4 N at 1.52 to 1.54 Å.", "largest_force_eV_per_Å": 0.03, "triplet_above_the_closed_shell_at_this_structure_and_k_point_eV": 4.68, "nearest_and_most_shifted_atoms": {"columns": "atom, x, y and z (Å from the defect's middle), Bader charge (e), and initial-state shift (eV; N 1s and Si 2p) from its own site in the perfect crystal, or for one of the defect's own atoms from its reference", "rows": ["C1 0.000 0.000 0.000 +1.20 –", "N2 -1.393 -0.621 0.000 -1.82 +0.73", "N3 0.755 -0.412 1.277 -1.83 +0.68", "N4 0.755 -0.413 -1.277 -1.83 +0.68", "N5 -0.172 1.532 -0.001 -1.84 +0.71", "Si6 -0.017 -0.025 -2.826 +3.08 +0.07", "Si7 -0.017 -0.025 2.827 +3.08 +0.07", "Si8 -2.853 0.360 -0.004 +3.07 +0.13", "Si9 -1.720 -2.360 0.002 +3.07 +0.09", "Si10 -0.187 2.580 1.432 +3.07 +0.10", "Si11 -0.187 2.580 -1.433 +3.07 +0.10", "Si12 2.368 -1.133 1.398 +3.07 +0.08", "Si13 2.368 -1.133 -1.400 +3.07 +0.09", "N14 -0.195 -3.152 0.002 -2.31 -0.17", "N15 3.247 -0.655 -0.001 -2.32 -0.10", "N16 -0.173 1.690 2.903 -2.31 -0.07", "N17 -4.267 -0.685 -0.006 -2.30 +0.14"]}, "primitive_cell_Å": ["0.0000 0.0000 -2.9061", "3.8027 -6.5865 0.0000", "-7.6055 0.0000 0.0000"], "supercell_matrix": [[0, 2, 1], [0, 1, -1], [-4, -1, 0]], "nearest_image_Å": 13.2}, "run_times": ["r²SCAN relaxation in VASP, with core levels, a triplet's single point and Bader charges (168 atoms): 821 s on 16 vCPUs (AMD EPYC).", "r²SCAN relaxation of the perfect cell in VASP, with core levels and Bader charges (168 atoms): 447 s on 16 vCPUs (AMD EPYC).", "r²SCAN single point in VASP, and its Bader charges in critic2, 2 runs (168 atoms): 226 to 265 s each on 16 vCPUs (AMD EPYC).", "r²SCAN single points without a core hole and with each, in VASP, from a semilocal warm-up, 2 runs (168 atoms): 622 to 740 s each on 16 vCPUs (AMD EPYC).", "HSE06 single point without a core hole, in VASP, from a semilocal warm-up, 2 runs (168 atoms): 684 to 839 s each on 16 vCPUs (AMD EPYC, Intel Xeon).", "HSE06 single point with a core hole, in VASP, from a semilocal warm-up, 4 runs (168 atoms): 758 to 928 s each on 16 vCPUs (AMD EPYC, Intel Xeon).", "PBEsol single points without a core hole and with each, in VASP, from a semilocal warm-up, 2 runs (168 atoms): 253 to 309 s each on 16 vCPUs (AMD EPYC, Intel Xeon).", "PBEsol single point without a core hole, in VASP, from a semilocal warm-up (168 atoms): 168 s on 16 vCPUs (AMD EPYC)."]}